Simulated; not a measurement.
{"formula": "ScNiRh2", "space_group": "P4/mmm", "property": "relaxed structure and formation energy", "method": {"name": "r²SCAN", "program": "dft", "known_error": "On magnetic metals in our tests, it missed measured formation enthalpies by 0.08 eV per atom and volumes by 2% on average. Its competing phases and elements may have used any of our builds. Put on one zero, their energies agreed within 0.13 meV per atom in nine of ten, but about one magnetic run in fifty ended in another state."}, "notes": ["A learned potential took the relaxation's first steps, and DFT finished it. No distortion of lower symmetry was looked for, except any that an order of spins or orbitals brings, so the crystal may be unstable against one.", "The hull is built from a list of measured and predicted phases of these elements, in the same method. Most of those were relaxed by a learned potential and then loosely by DFT, which in a few left the potential's cell as it was.", "In our tests the cohesive energies of 22 transition metals missed by 0.4 eV per atom on average, and a compound carries its elements' errors in proportion.", "The states at the Fermi level are averaged over about 0.1 eV.", "The formation energy is relative to hcp Sc (ferromagnetic in r²SCAN, unlike the real metal; the moments lower that metal by about 40 meV per Sc atom), ferromagnetic fcc Ni and fcc Rh."], "caution": "Some of these results are doubtful; see the notes after them.", "values": {"formation_energy_eV_per_atom": -0.553, "energy_above_hull_meV_per_atom": 38, "cohesive_energy_eV_per_atom": 5.44, "band_gap_eV": 0.0, "states_at_fermi_level_per_eV_per_atom": 0.98, "unenhanced_sommerfeld_coefficient_mJ_per_K2_per_mol_of_atoms": 2.32, "density_g_per_cm3": 9.15, "volume_Å3_per_atom": 14.04, "magnetic_order": "antiferromagnetic", "kind_of_order_is_decided_in_this_method": false, "net_moment_μB_per_formula_unit": 0.0, "dimensions_of_bonding": 3, "is_polar": false, "nearest_neighbours_Å": {"Ni–Rh": 2.68, "Sc–Rh": 2.68}, "neighbours": {"Sc": "8 Rh at 2.68 Å and 4 Ni at 2.77 Å [cuboctahedron]", "Ni": "8 Rh at 2.68 Å and 4 Sc at 2.77 Å [cuboctahedron]", "Rh": "4 Sc at 2.68 Å, 4 Ni at 2.68 Å and 4 Rh at 2.77 Å [cuboctahedron]"}, "shortest_distances_of_other_pairs_Å": {"Sc–Sc": 3.66, "Ni–Ni": 3.66}, "lowest_mixture_of_other_formulas": [{"formula": "ScRh3", "space_group": "Pm-3m", "share_of_atoms": 0.5, "formation_energy_eV_per_atom": -0.646, "structure_is_from": "the Materials Project"}, {"formula": "ScRh", "space_group": "Pm-3m", "share_of_atoms": 0.25, "formation_energy_eV_per_atom": -1.075, "structure_is_from": "the Materials Project"}, {"formula": "Ni", "share_of_atoms": 0.25}], "energy_above_that_mixture_meV_per_atom": 38}, "structure": {"cell": {"a": 3.916, "c": 3.662}, "sites": [["Sc", "1a", 0, 0, 0], ["Ni", "1c", 0.5, 0.5, 0], ["Rh", "2e", 0, 0.5, 0.5]], "relaxed_in": "r²SCAN", "before_relaxation": {"source": "a calculated one from the Alexandria database", "space_group": "P4/mmm", "cell": {"a": 3.934, "c": 3.743}, "sites": [["Sc", "1a", 0, 0, 0], ["Ni", "1c", 0.5, 0.5, 0], ["Rh", "2e", 0, 0.5, 0.5]]}}, "notes_on_the_results": {"notes": ["Learned potentials relaxed some other structures of this formula and put them higher, and DFT didn't calculate them. The nearest is in space group Fm-3m, and is estimated to lie about 85 meV per atom higher.", "The relaxed crystal is itself among the listed phases, one from Alexandria.", "The magnetic order is undecided, since the lowest states are too close to rank with confidence. DFT often gives a metal weak moments that the real one lacks, so this one's may not be real."]}, "run_times": {"relaxation_and_ground_state": ["The learned potential PET-OMat, first guess at the structure, which DFT may not use (4 atoms): 9 s on 4 vCPUs (Intel Xeon).", "r²SCAN single point, 17 runs: from 5 s (4 atoms, 588 k-points, light settings) to 22 s (8 atoms, 320 k-points, spin-polarised, light settings) on 4 vCPUs (AMD EPYC), summing to 2.7 min.", "r²SCAN single point (8 atoms, 1,960 k-points, spin-polarised): 20 s on 16 vCPUs (AMD EPYC).", "r²SCAN relaxation, 3 runs (4 atoms, 640 k-points, spin-polarised, 5 steps): 13 to 18 s each on 4 vCPUs (AMD EPYC), summing to 47 s.", "r²SCAN relaxation, 7 runs (spin-polarised): from 18 s (4 atoms, 3,718 k-points, 4 steps) to 28 s (8 atoms, 1,960 k-points, 5 steps) on 16 vCPUs (AMD EPYC), summing to 2.5 min.", "r²SCAN single point with band energies (8 atoms, 1,960 k-points, bands at 175 k-points, spin-polarised): 24 s on 16 vCPUs (AMD EPYC).", "Together these used 67 vCPU-minutes."]}}